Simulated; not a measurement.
{"formula": "LaRhPd", "space_group": "Imma", "property": "optical response and colour of a metal", "method": {"name": "r²SCAN", "program": "dft", "known_error": "In our tests on 21 metals, its reflectance near 633 nm missed the measured one by 4 percentage points in the median, but by 19 to 28 in copper, TiN and AuAl₂, and in an earlier test by 38 in VN."}, "notes": ["The spectrum is that of independent particles, without local fields or spin–orbit coupling. The free electrons' damping isn't calculated, but taken as 0.1 eV. The transitions between bands are smeared by 0.1 eV, and their lifetimes, which would smooth peaks and dips, are left out.", "A reflectance is a flat surface's at normal incidence, and the colour is that of its mirror reflection in daylight. They and ε are means over polarisations. The film is free-standing and has that mean ε, and the sunlight is AM1.5G. The sphere is far smaller than the wavelength, and a value for a range is a mean over photon energy. The dip is the lowest clear local minimum from 390 to 750 nm, and its place is only rough.", "r²SCAN misplaces the f levels of La, so the transitions from or to them are unreliable.", "The lowest plasmon is taken as the first energy at which ε₁ rises through zero with an ε₂ under 2, or under 5 if that zero is sharp. The strongest peak of energy loss can lie far higher. Over 8 eV ε₁ often grazes zero, so the plasmon can be many eV wide, and another zero could have counted. Its energy hasn't been tested against measurement."], "structure": {"cell": {"a": 5.411, "b": 5.498, "c": 7.743}, "sites": [["La", "4e", 0, 0.25, 0.6274], ["Rh", "4a", 0, 0, 0], ["Pd", "4c", 0.25, 0.25, 0.25]], "relaxed_in": "r²SCAN", "starting_structure": "a calculated one from the Alexandria database"}, "values": {"unscreened_plasma_energy_of_free_electrons_eV": 3.53, "least_unscreened_plasma_energy_over_polarisations_eV": 3.42, "polarisation_of_plasmon_and_onset": "none, as they are those of the mean ε", "lowest_plasmon_eV": 10.24, "interband_onset_eV": null, "reflectance_percent": {"450 nm": 52, "550 nm": 54, "633 nm": 60, "650 nm": 60}, "permittivity_at_633_nm": {"ε1": -3.4, "ε2": 25}, "dip_in_reflectance": {"wavelength_nm": 490, "reflectance_percent": 51}, "interband_ε2": {"0.5 eV": 45, "0.75 eV": 37, "1 eV": 33, "1.25 eV": 39, "1.5 eV": 39, "2 eV": 23, "3 eV": 19, "5 eV": 9.3}, "plasmonic_quality_−ε1/ε2_at_633_nm": 0.14, "colour_CIELAB": {"L*": 79, "a*": 4, "b*": 2, "C*": 4}, "sunlight_absorbed_by_an_opaque_piece_percent": 41, "daylight_through_a_10_nm_film_percent": 22, "width_of_hyperbolic_range_eV": 0.0, "absorption_of_a_small_sphere_in_water_um2_per_um3": {"400 to 700 nm": 13, "700 to 1350 nm": 3.6}, "mean_interband_ε2_from_800_to_2500_nm": 38}, "ground_state": {"method": "r²SCAN", "program": "dft", "energy_above_hull_meV_per_atom": 36, "magnetic_order": "none"}, "notes_on_the_results": {"notes": ["The free electrons' plasma energy is 3.53 eV (3.5 along a, 3.7 along b and 3.4 along c). The mean ε₁ first rises through zero at 0.67 eV, but with an ε₂ of 43 that is too damped to count as a plasmon. The lowest zero that is sharp, or has little loss, is the plasmon at 10.24 eV.", "Up to 8 eV, the mean ε₂ of the transitions between bands has a local peak of 42 at 1.4 eV. It is already over 1 at 0.3 eV, the lowest energy that is looked at, so no onset is given. A clear window, in which it stays under 1 just above the plasmon, is looked for only where the plasmon lies under 5 eV.", "At 633 nm, by axis, ε is 1.8 + 26i along a, −5.1 + 21i along b and −6.8 + 27i along c. Depending on the polarisation, it reflects 57% along a, 59% along b and 63% along c, a contrast of 6 points.", "The absorption of a small sphere of it in water has no strong, clear peak between 0.5 and 5 eV, but rises to 57 μm² per μm³ by 5 eV. The sphere's plasmon needs ε₁ near −3.5 and a small ε₂.", "From 1.38 eV to 2.47 eV, ε₁ is negative for one polarisation and positive for another, and that is the widest of several such stretches. But to count as hyperbolic it has to be larger in size than ε₂ in both, and no such range is 0.05 eV wide. Within that stretch it comes nearest at 1.60 eV, where ε is 7.1 + 33i along a, −6.9 + 32i along b and −2.7 + 42i along c."]}, "run_times": {"this_property": ["r²SCAN single point with independent-particle optics (6 atoms, 8×8×8 k-mesh, 125 bands, k·p interpolation between the k-points): 93 s on 4 vCPUs (AMD EPYC)."]}}